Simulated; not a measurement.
{"formula": "Cs2AuF6", "space_group": "C2/m", "property": "magnetic ordering temperature, exchange couplings and magnons", "method": {"name": "r²SCAN fit to collinear orders' energies, with a classical Monte Carlo", "program": "The DFT code and UppASD 6.0.2", "known_error": "On insulators in our tests, it came within a quarter of the measured ordering temperature for 8 of 17, and was mostly too high."}, "notes": ["The couplings are from the energies of collinear orders, with the relaxed crystal held. 18 runs were made, in cells of up to 36 atoms. The k-meshes have 15 to 36 points.", "The magnons are from linear spin-wave theory without anisotropy.", "The Curie–Weiss temperature is much rougher than an ordering temperature, and can have the wrong sign where couplings compete.", "A coupling's neighbours are the number of such pairs that an atom of its first site has, on average.", "With the same couplings, quantum spins S would have mean-field and Curie–Weiss temperatures (S + 1)/S times as large as these classical ones.", "The values leave out spin–orbit coupling.", "The remaining notes are on the crystal's structure and ground state.", "r²SCAN can choose the wrong magnetic order, or give one to a crystal that really has none."], "caution": "The crystal's structure or ground state is in some doubt; see the notes after the results.", "values": {"neel_temperature_K": 1.0, "mean_field_temperature_K": 1.8, "curie_weiss_temperature_K": -2.6, "model_keeps_the_order": true, "magnon_bandwidth_meV": 1.1, "fastest_magnon_speed_km_per_s": 0.82, "slowest_magnon_speed_km_per_s": 0.19, "mean_spins_with_what_they_induce_μB": {"Au": 1.0}, "chief_couplings": [{"pair": "Au–Au", "distance_Å": 5.01, "neighbours": 2, "spins": "opposed", "J_meV": -0.04}, {"pair": "Au–Au", "distance_Å": 6.17, "neighbours": 2, "spins": "parallel", "J_meV": -0.02}, {"pair": "Au–Au", "distance_Å": 6.38, "neighbours": 4, "spins": "opposed", "J_meV": -0.12}, {"pair": "Au–Au", "distance_Å": 8.1, "neighbours": 4, "spins": "parallel", "J_meV": 0.0}, {"pair": "Au–Au", "distance_Å": 8.12, "neighbours": 4, "spins": "parallel", "J_meV": -0.01}]}, "structure": {"cell": {"a": 11.167, "b": 6.166, "c": 5.008, "beta": 89.84}, "sites": [["Cs", "4i", 0.3285, 0, 0.7084], ["Au", "2a", 0, 0, 0], ["F", "4i", 0.1686, 0, 0.2138], ["F", "8j", 0.0699, 0.2273, 0.7801]], "relaxed_in": "r²SCAN", "starting_structure": "a calculated one from the Alexandria database"}, "ground_state": {"method": "r²SCAN", "program": "dft", "energy_above_hull_meV_per_atom": 0, "magnetic_order": "antiferromagnetic"}, "notes_on_the_results": {"notes": ["They are fitted to E = −Σ J e·e over pairs of unit vectors, so a positive J favours parallel spins. There are 6 couplings, out to 8.1 Å, which take in those of longer bonds. Of the couplings, 1 is too small to tell from none, and taken as none. The fit misses the energies by 0.00 meV per spin, where those energies span 0.56 meV per spin.", "All of one atom's couplings add up to: Au +0.46 meV. In such a sum each counts as positive where it favours this order. In the model, parallel spins lie 0.56 meV per spin above this order, with the structure held.", "In the model this order is stable against every small turn, so no spiral, canting or other order lies lower.", "The remaining notes are on the crystal's structure and ground state.", "Without a U, the gap in r²SCAN of a compound with moments on an open d shell can be several times too narrow."]}, "run_times": {"this_property": ["r²SCAN single point, 6 runs (18 atoms, spin-polarised): from 24 s to 30 s (both of those: 30 k-points) on 4 vCPUs (Intel Xeon), summing to 2.5 min.", "r²SCAN single point, 12 runs (spin-polarised): from 10 s (18 atoms, 36 k-points) to 29 s (36 atoms, 18 k-points) on 16 vCPUs (Intel Xeon), summing to 3.3 min.", "UppASD, classical Heisenberg Monte Carlo temperature scan with the model's ground state and spin waves (2 spins and 16 couplings per cell, supercells of some thousands of spins): 14 s on 16 vCPUs (Intel Xeon).", "Together these used 66 vCPU-minutes."]}}